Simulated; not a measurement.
{"formula": "Ba3TiNb2O9", "space_group": "P-3m1", "property": "Bader charges", "method": {"name": "r²SCAN+U (U = 1.4 eV on Ti), with Bader's analysis of the density", "program": "our DFT code", "known_error": "In our tests on over 100 crystals, our DFT code's and VASP's mean charges of an element differed by 0.01 e in the median, and by about 0.3 e at most, in perchlorates, where our DFT code's match a calculation with all the electrons."}, "notes": ["A Bader charge is not an oxidation state: in a salt it's usually smaller, and in an alloy it also counts how the atoms share the space.", "Our own script averages the atoms' charges, and gives any maximum of the density on a bond between two like atoms of a non-metal or metalloid to those atoms.", "Electrons between the atoms, as in an electride, count as an atom's unless the density has a maximum there.", "The remaining notes are on the crystal's structure and ground state.", "r²SCAN+U can choose the wrong magnetic order, or give one to a crystal that really has none."], "caution": "The crystal's structure or ground state is in some doubt; see the notes after the results.", "values": {"mean_charges_e": {"Ba": 1.57, "Ti": 2.18, "Nb": 2.58, "O": -1.34}, "mean_basin_volumes_Å3": {"Ba": 21.0, "Ti": 7.5, "Nb": 9.6, "O": 12.5}}, "structure": {"cell": {"a": 5.754, "c": 7.051}, "sites": [["Ba", "1a", 0, 0, 0], ["Ba", "2d", "1/3", "2/3", 0.3358], ["Ti", "1b", 0, 0, 0.5], ["Nb", "2d", "1/3", "2/3", 0.8284], ["O", "3e", 0.5, 0, 0], ["O", "6i", 0.1664, 0.8336, 0.6663]], "relaxed_in": "r²SCAN+U (U = 1.4 eV on Ti)", "starting_structure": "a calculated one from the Alexandria database"}, "ground_state": {"method": "r²SCAN+U", "program": "our DFT code", "energy_above_hull_meV_per_atom": 0, "magnetic_order": "antiferromagnetic", "kind_of_order_is_decided_in_this_method": false}, "notes_on_the_results": {"notes": ["The remaining notes are on the crystal's structure and ground state.", "The magnetic order is undecided, since the lowest states are too close to rank with confidence.", "The ground state's Fermi level lies about 0.8 eV above a gap of about 2.7 eV, with 4 electrons between them for every 30 atoms.", "The crystal comes out as a metal with its U, which suits insulators: a U favours moments, and an order of charges or orbitals that would open a gap can be missed."]}, "run_times": {"this_property": ["Our DFT code, r²SCAN+U single point with Bader charges (30 atoms, 288 k-points, spin-polarised): 2.8 min on 16 vCPUs (AMD EPYC)."]}}